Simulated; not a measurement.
{"formula": "Ca5TiN4F2", "space_group": "Amm2", "property": "lattice thermal conductivity", "of": {"temperature_K": 300}, "method": {"name": "harmonic phonons by finite displacements in r²SCAN", "program": "Our DFT code for the forces and phonopy 4.13 for the interpolation, with our own scripts for the force constants and sums", "known_error": "In our tests of r²SCAN, 11 of 136 crystals with a measured structure had an imaginary mode, and in 7 crystals whose lowest mode was at 20i to 73i cm⁻¹, VASP's lay within 9 cm⁻¹ of it."}, "notes": ["Wavevectors q are in the reciprocal axes of the conventional cell. After ≡ comes the shortest equivalent one.", "The remaining notes are on the crystal's structure and ground state.", "The gap in r²SCAN is typically 20 to 30% too narrow, by our tests."], "values": {"conductivity_W_per_m_K": null}, "structure": {"cell": {"a": 6.901, "b": 9.492, "c": 5.704}, "sites": [["Ca", "2a", 0, 0, 0], ["Ca", "8f", 0.2797, 0.1834, 0.4859], ["Ti", "2b", 0.5, 0, 0.0089], ["N", "4c", 0.2716, 0, 0.2116], ["N", "4e", 0.5, 0.1626, 0.8038], ["F", "4d", 0, 0.1962, 0.7547]], "relaxed_in": "r²SCAN", "starting_structure": "a calculated one from the Alexandria database"}, "ground_state": {"method": "r²SCAN", "program": "our DFT code", "energy_above_hull_meV_per_atom": 106, "magnetic_order": "none"}, "notes_on_the_results": {"notes": ["No conductivity was calculated, since the Boltzmann equation needs every phonon to be real.", "There are imaginary modes at 3 of the 6 wavevectors that were calculated. The lowest calculated mode is 78i cm⁻¹ at q = (1/2, 0, 1) ≡ (1/2, 1, 0). It has 66% of its kinetic energy on Ca, 22% on N and 12% on F. N moves furthest. So the crystal would distort at 0 K, unless zero-point motion prevents it. Heat can make such a structure stable, which harmonic phonons can't show."]}, "run_times": {"this_property": ["Our DFT code, r²SCAN single point (12 atoms, 192 k-points): 69 s on 4 vCPUs (Intel Xeon).", "Our DFT code, r²SCAN single point, 92 runs: from 6 s (12 atoms, 192 k-points) to 60 s (24 atoms, 96 k-points) on 16 vCPUs, summing to 30 min.", "Our DFT code, r²SCAN DFPT permittivity and Born charges with their ground state (12 atoms, 96 k-points, further k-points of its own for the field's response): 14 s on 16 vCPUs (AMD EPYC).", "phonopy, phonon spectrum and thermal properties from given force constants (12 atoms): 5 s on 4 vCPUs (Intel Xeon).", "phonopy, phonon density of states from given force constants (12 atoms): 3 s on 4 vCPUs (Intel Xeon).", "Together these used 8.1 vCPU-hours."]}}